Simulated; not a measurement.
{"formula": "HfTa2Mn9", "space_group": "R-3m", "property": "a calculation that gave no result", "of": {"calculation": "magnetocrystalline anisotropy", "settings": {"functional": "r2SCAN", "self-consistent": false}}, "method": {"name": "magnetocrystalline anisotropy, for the crystal as relaxed in r²SCAN", "program": "dft"}, "notes": ["The remaining notes are on the crystal's structure and ground state.", "r²SCAN can give a metal moments that are too large, or that the real one lacks, and can choose the wrong order.", "r²SCAN's large moments on Mn made several metals' volumes over 5% too large in our tests."], "caution": "The crystal's structure or ground state is in some doubt; see the notes after the results.", "structure": {"cell": {"a": 4.994, "c": 24.101}, "sites": [["Hf", "3a", 0, 0, 0], ["Ta", "6c", 0, 0, 0.1417], ["Mn", "3b", 0, 0, 0.5], ["Mn", "6c", 0, 0, 0.3368], ["Mn", "18h", 0.1617, 0.8383, 0.2473]], "relaxed_in": "r²SCAN", "starting_structure": "a calculated one from the Alexandria database"}, "ground_state": {"method": "r²SCAN", "program": "dft", "energy_above_hull_meV_per_atom": 79, "magnetic_order": "antiferromagnetic"}, "notes_on_the_results": {"notes": ["The anisotropy is not settled, since the spins' response to spin–orbit coupling comes out unstable. An unstable response may be the method's fault, or the calculated collinear order may be no minimum.", "The remaining notes are on the crystal's structure and ground state.", "In its magnetic order, a distortion strains the crystal by up to 1.3% and shifts atoms by up to 0.08 Å, which is averaged out in the structure that is given."]}, "run_times": {"this_calculation": ["r²SCAN single point with force-theorem magnetic anisotropy, stopped by an error, 2 runs (24 atoms, 128 k-points, spin-polarised): 2.5 to 6.7 min each on 16 vCPUs.", "r²SCAN single point with force-theorem magnetic anisotropy, stopped by an error (24 atoms, 128 k-points, spin-polarised): 10 min on 32 vCPUs (Intel Xeon).", "Together these used 7.8 vCPU-hours."]}}